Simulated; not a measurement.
{"formula": "ZnRhF5", "space_group": "C2/c", "property": "point defect", "of": {"defect": "F vacancy", "site": ["F", "4e", 0, 0.1179, 0.25]}, "method": {"name": "HSE06 supercell at one k-point, with the atoms held where r²SCAN left them after a search in PBEsol, and corrected for its size", "program": "VASP 6.6.1, with our DFT code for the band gap and the permittivities, and pydefect 0.10.1 for the correction", "known_error": "Seven anion vacancies' levels were 0.5 eV from measured ones on average."}, "notes": ["The remaining notes are on the crystal's structure and ground state.", "In our tests on compounds of Rh, Ir, Pd, Pt or Au with oxygen or a halogen, the gap in r²SCAN was typically 30 to 50% narrower than HSE06's, which may itself be too wide."], "caution": "Some of these results are doubtful; see the notes after them.", "values": {"stable_charges": null, "transition_levels": null}, "structure": {"cell": {"a": 8.333, "b": 6.293, "c": 7.351, "beta": 114.21}, "sites": [["Zn", "4e", 0, 0.4811, 0.25], ["Rh", "4a", 0, 0, 0], ["F", "4e", 0, 0.1179, 0.25], ["F", "8f", -0.035, 0.3059, 0.5337], ["F", "8f", 0.2482, 0.5662, 0.8546]], "relaxed_in": "r²SCAN", "starting_structure": "a calculated one from the Alexandria database"}, "ground_state": {"method": "r²SCAN", "program": "our DFT code", "energy_above_hull_meV_per_atom": 71, "magnetic_order": "none"}, "notes_on_the_results": {"notes": ["Charges from +1 to −1 were calculated, in a supercell of 70 atoms whose images lie 9.7 Å apart. There, at one mean-value k-point, away from Γ, VASP relaxed eight defect structures with PBEsol, and then, with r²SCAN, the best at each charge that the defect held. A relaxation stops, often at its first step in the second functional, once it is predicted to gain under 4 meV more in the first or 8 meV in the second, and that gain is counted. One that runs out of steps may have up to 50 meV left. The size correction (after Kumagai and Oba) uses a static permittivity of 5.1 to 12.5 by axis. Of three sites it is on the one that is lowest at a charge of +1, by 0.16 and 0.17 eV in PBEsol. Its other charges were started only there, and on another site its levels may differ.", "VASP then ran HSE06 on three of the defect's structures and on the perfect cell, with the atoms held. Those are the states that were stable in r²SCAN or might become so, and the hybrid hasn't tested any other charge. The valence-band top is the perfect cell's highest level, moved by r²SCAN's step from its k-point to the true top, and the gap of 3.2 eV is HSE06's by our DFT code.", "Its levels in HSE06 aren't settled, since not every run finished soundly.", "Counting from the valence-band top, the study from r²SCAN's energies, in the same gap, has (+1/0) at 0.81 eV; (0/−1) at 2.05 eV.", "These further numbers aren't settled. By HSE06's own states, at 0 and −1, (0/−1) lies 1.50 eV below the conduction-band bottom.", "The remaining notes are on the crystal's structure and ground state.", "The crystal's relaxation moved far from the starting structure."]}, "run_times": {"this_property": ["Our DFT code, r²SCAN single point (14 atoms, 63 k-points): 5 s on 4 vCPUs (AMD EPYC).", "Our DFT code, HSE06 single point with band energies (14 atoms, 98 k-points, bands at 2 k-points): 72 s on 16 vCPUs (Intel Xeon).", "Our DFT code, r²SCAN single point with band energies (14 atoms, 128 k-points, bands at 4 k-points): 7 s on 4 vCPUs (AMD EPYC).", "Our DFT code, r²SCAN DFPT Γ-point phonons, permittivity and Born charges with their ground state (14 atoms, 147 k-points, further k-points of its own for the field's response): 86 s on 16 vCPUs (Intel Xeon).", "pydefect, finite-size charge corrections, 9 runs: 2 to 3 s each on 4 vCPUs, summing to 21 s.", "Its runs, timed or not, include those on the perfect crystal, and the semilocal search for the defect's structures."]}}